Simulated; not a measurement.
{"formula": "Sr4N2Te", "space_group": "Cmcm", "property": "refractive index and optical absorption", "method": {"name": "r²SCAN+rVV10 by independent particles, moved to HSE06's gap, without excitons, local fields, phonons or spin–orbit coupling", "program": "dft", "known_error": "In our tests on 54 crystals with direct gaps over 1.2 eV, it missed the refractive index measured below the gap by 3% on average, while Abbe numbers were about a quarter too high, and absorption near the edge was often only half the measured."}, "notes": ["If p, d or f levels of Te form a band edge, spin–orbit coupling mixes them, which can brighten a weak or forbidden transition, though not one that parity forbids, and can shrink the spread between polarisations.", "The onsets share the error of HSE06's gap. In our tests on 150 semiconductors to which it gave 1 to 4 eV, HSE06 missed the measured gap by 0.3 eV on average, and was up to about 1 eV too narrow in ionic ones.", "The remaining notes are on the crystal's structure and ground state.", "Without spin–orbit coupling, a narrow gap in r²SCAN+rVV10 of a compound of Sb, Te, Hg or Tl can be too wide as well as too narrow."], "values": {"refractive_index_at_long_wavelengths": 2.53, "electronic_permittivity": 6.4, "refractive_index_at_589_nm": 2.83, "refractive_index_at_589_nm_by_polarisation": {"along a": 2.59, "along b": 2.86, "along c": 3.05}, "birefringence_at_long_wavelengths": 0.167, "birefringence_at_589_nm": 0.464, "abbe_number": null, "onset_of_direct_absorption_at_1_per_μm_eV": 1.52, "onset_above_band_gap_eV": 0.46, "onset_of_direct_absorption_at_10_per_μm_eV": 1.97, "direct_absorption_at_589_nm_per_μm": 11, "efficiency_of_an_ideal_solar_cell_0.5_μm_thick_by_direct_absorption_percent": 20.0}, "structure": {"cell": {"a": 4.074, "b": 13.152, "c": 13.29}, "sites": [["Sr", "4a", 0, 0, 0], ["Sr", "4c", 0, 0.4219, 0.25], ["Sr", "8f", 0, 0.2624, 0.5972], ["N", "8f", 0, 0.3601, 0.0665], ["Te", "4c", 0, 0.1086, 0.25]], "relaxed_in": "r²SCAN+rVV10", "starting_structure": "a calculated one from the Alexandria database"}, "ground_state": {"method": "r²SCAN+rVV10", "program": "dft", "energy_above_hull_meV_per_atom": 82, "magnetic_order": "none"}, "notes_on_the_results": {"notes": ["Every transition is moved up by 0.57 eV, which makes the least direct gap 1.36 eV, as in HSE06. The band gap in HSE06 is 1.05 eV, and without phonons nothing is absorbed between the two.", "The transition across r²SCAN+rVV10's least direct gap, at Γ, is forbidden or nearly so: its Kane energy 2|p|²/m is under 0.01 eV. The first transition at that point whose mean Kane energy is 1 eV or more lies 1.72 eV higher.", "Some polarisation reaches 1 per μm at 1.45 eV, and at 1.67 eV all of them do, a spread of 0.22 eV. By axis, it is first reached at 1.45 eV along a, 1.67 eV along b and 1.55 eV along c.", "Up to 8 eV, the mean ε₂, smoothed by 0.1 eV, has peaks of 3.5 at 2.4 eV, 6.4 at 5.0 eV and 6.1 at 6.9 eV.", "Light of 589 nm lies above the direct gap, so the index there is the real part of a complex one, which we haven't tested and which can change fast with the wavelength. The mean index doesn't rise from 656 nm to 486, where it is 2.98 and 2.63, so it has no Abbe number.", "Sunlight (AM1.5G) offers 45.6 mA/cm² above the band gap of 1.05 eV, of which a film 500 nm thick on a mirror, with no reflection at its front, absorbs 29.0 by direct transitions. With only the radiative loss of a perfect absorber with that gap, a film's efficiency would be 20.0%. With so indirect a gap a real film also absorbs with a phonon's help, as silicon does, and could be far more efficient."]}, "run_times": {"this_property": ["HSE06 single point with band energies (14 atoms, 40 k-points, bands at 4 k-points): 23 s on 16 vCPUs (AMD EPYC).", "r²SCAN+rVV10 single point with independent-particle optics (14 atoms, 96 k-points, 171 bands, k·p interpolation between the k-points): 1.9 min on 4 vCPUs (AMD EPYC).", "r²SCAN+rVV10 single point with independent-particle optics (14 atoms, 96 k-points, 1 k-point for the optics, 62 empty bands): 49 s on 4 vCPUs (AMD EPYC).", "Together these used 17 vCPU-minutes."]}}